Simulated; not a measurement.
{"formula": "Li3RhF6", "space_group": "R-3", "property": "relaxed structure and formation energy", "method": {"name": "r²SCAN", "program": "dft", "known_error": "On oxides and halides in our tests, it missed measured formation enthalpies by 0.07 eV per atom and volumes by 1% on average. Its competing phases and elements may have used any of our builds. Put on one zero, their energies agreed within 0.13 meV per atom in nine of ten, but about one magnetic run in fifty ended in another state."}, "notes": ["A learned potential took the relaxation's first steps, and DFT finished it. No distortion of lower symmetry was looked for, except any that an order of spins or orbitals brings, so the crystal may be unstable against one.", "The hull is built from a list of measured and predicted phases of these elements, in the same method. Most of those were relaxed by a learned potential and then loosely by DFT, which in a few left the potential's cell as it was.", "In our tests the cohesive energies of 22 transition metals missed by 0.4 eV per atom on average, and a compound carries its elements' errors in proportion.", "A label such as Rh1 counts that element's sites, in the structure's order.", "The formation energy is relative to bcc Li, fcc Rh and F₂ molecules.", "In our tests on compounds of Rh, Ir, Pd, Pt or Au with oxygen or a halogen, the gap in r²SCAN was typically 30 to 50% narrower than HSE06's, which may itself be too wide."], "values": {"formation_energy_eV_per_atom": -2.634, "energy_above_hull_meV_per_atom": 18, "cohesive_energy_eV_per_atom": 4.18, "band_gap_eV": 2.77, "gap_is_direct": false, "least_direct_gap_eV": 2.8, "density_g_per_cm3": 3.76, "volume_Å3_per_atom": 10.5, "magnetic_order": "none", "dimensions_of_bonding": 3, "is_polar": false, "nearest_neighbours_Å": {"Li–F": 1.92, "Rh–F": 1.97}, "neighbours": {"Li": "6 F at 1.92 to 2.19 Å", "Rh1": "6 F at 1.97 Å [RhF₆ octahedron, angles 83 to 97°]", "Rh2": "6 F at 1.98 Å [RhF₆ octahedron, angles 85 to 95°]", "F1": "1 Rh at 1.97 Å and 3 Li (1 at 1.98, 1 at 2.01 and 1 at 2.12 Å)", "F2": "3 Li (1 at 1.92, 1 at 2.16 and 1 at 2.19 Å) and 1 Rh at 1.98 Å"}, "shortest_distances_of_other_pairs_Å": {"Li–Rh": 2.99, "Li–Li": 3.11}, "lowest_mixture_of_other_formulas": [{"formula": "LiRhF4", "space_group": "I4_1/a", "share_of_atoms": 0.6, "formation_energy_eV_per_atom": -2.281, "structure_is_by_analogy": true}, {"formula": "LiF", "space_group": "Fm-3m", "share_of_atoms": 0.4, "formation_energy_eV_per_atom": -3.171, "structure_is_from": "the Materials Project"}], "energy_above_that_mixture_meV_per_atom": 4}, "structure": {"cell": {"a": 8.499, "c": 10.069}, "sites": [["Li", "18f", 0.0389, 0.2652, 0.2102], ["Rh", "3a", 0, 0, 0], ["Rh", "3b", 0, 0, 0.5], ["F", "18f", 0.0191, 0.187, 0.8742], ["F", "18f", 0.0162, 0.2052, 0.3959]], "relaxed_in": "r²SCAN", "before_relaxation": {"source": "a calculated one from the Alexandria database", "space_group": "R-3", "cell": {"a": 8.652, "c": 10.316}, "sites": [["Li", "18f", 0.0393, 0.2637, 0.2103], ["Rh", "3a", 0, 0, 0], ["Rh", "3b", 0, 0, 0.5], ["F", "18f", 0.0206, 0.1875, 0.875], ["F", "18f", 0.0207, 0.2066, 0.3972]]}}, "notes_on_the_results": {"notes": ["Through its 6 F, Li shares edges with 4 Li and 2 Rh, and corners with 4 Li (Li–F–Li 124 to 125°) and 2 Rh. Through its 6 F, each Rh shares edges with 6 Li, and corners with 6 Li.", "The crystal lies 18 meV per atom above another structure of this formula, one built by analogy with a form of Li₃ScF₆, in space group P-3c1. That structure has a formation energy of −2.652 eV per atom and 10.1 Å³ per atom, and is listed with 60 atoms in its primitive cell. On its own mesh of k-points, that structure's gap is 2.7 eV in r²SCAN.", "The relaxed crystal is itself among the listed phases, one from Alexandria.", "No moments survive from a start with parallel spins.", "The band gap is indirect, from the zone-boundary point k = (0.5, 0.5, 0) to Γ. The least direct gap lies at the zone-boundary point k = (0.5, 0.5, 0). Here k is in the reciprocal axes of the conventional cell."]}, "run_times": {"relaxation_and_ground_state": ["The learned potential PET-MAD, first guess at the structure, which DFT may not use (20 atoms): 14 s on 4 vCPUs (AMD EPYC).", "r²SCAN single point (20 atoms, 54 k-points, spin-polarised): 11 s on 4 vCPUs (Intel Xeon).", "r²SCAN single point (20 atoms, 196 k-points): 9 s on 16 vCPUs (Intel Xeon).", "r²SCAN relaxation (20 atoms, 54 k-points, 5 steps): 7 s on 16 vCPUs (Intel Xeon).", "r²SCAN single point with band energies (20 atoms, 54 k-points, bands at 63 k-points): 6 s on 16 vCPUs (AMD EPYC).", "r²SCAN single point with band energies, 2 runs (20 atoms, 54 k-points): 12 s (bands at 26 k-points) and 12 s (bands at 15 k-points) on 4 vCPUs (Intel Xeon).", "Together these used 9.1 vCPU-minutes."]}}